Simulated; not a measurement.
{"formula": "Sr3As4", "space_group": "Fdd2", "property": "lattice thermal conductivity", "of": {"temperature_K": 600}, "method": {"name": "the phonons' Boltzmann equation with three-phonon, four-phonon and isotope scattering, and wave-like tunnelling between branches, on forces from r²SCAN+rVV10", "program": "The DFT code, phono3py 4.13 and FourPhonon 1.3, with our own scripts for the force constants", "known_error": "In our test of r²SCAN near 300 K on 44 crystals that are bonded in three dimensions, it lay typically 13% above single crystals' measured values and 50% above polycrystals', and one in ten was off by a factor of 2."}, "notes": ["The conductivity is a mean over directions, for the perfect lattice as it is at 0 K, whether or not that survives to this temperature.", "The force constants were fitted to the forces in 100 randomly displaced supercells, with Born charges found by perturbation theory with r²SCAN.", "The strongest bonds set the cubic forces' share, which says little of a loosely held atom.", "The carriers' medians are weighted by the heat that each mode carries, and that of the free path needn't be the product of the other two. These medians follow whichever modes still carry the heat, so more scattering can raise them.", "Branches are counted from the lowest at each wavevector.", "The phonons' mesh has 660 wavevectors, and a listed mode's share of the heat is that of all its equivalent wavevectors together. The modes nearest Γ also stand for the longer waves that the mesh misses, so their shares, and those of the lowest frequencies, depend on the mesh.", "Tunnelling between branches is in the conductivity, and is left out of the shares of the heat and of the medians.", "The grains' walls are taken to scatter every phonon. The values by axis within one grain have the bulk crystal's tunnelling.", "An element's sites are numbered in the order in which the structure lists them.", "Wavevectors q are in the reciprocal axes of the conventional cell."], "caution": "The crystal's structure or ground state is in some doubt; see the notes after the results.", "values": {"conductivity_W_per_m_K": 0.99, "conductivity_by_axis_W_per_m_K": {"a": 1.1, "b": 0.94, "c": 0.98}, "isotopically_pure_conductivity_W_per_m_K": 0.99, "conductivity_in_100_nm_grains_W_per_m_K": 0.82, "conductivity_by_axis_within_one_100_nm_grain_W_per_m_K": {"a": 0.86, "b": 0.79, "c": 0.8}, "frequency_below_which_heat_is_carried_in_100_nm_grains_cm-1": {"50%": 42, "90%": 92}, "percent_of_heat_by_the_lowest_three_branches_in_100_nm_grains": 75, "lattice_thermal_diffusivity_mm2_per_s": 0.68, "isochoric_heat_capacity_MJ_per_m3_K": 1.45, "heat_carriers": {"median_free_path_nm": 16, "median_speed_km_per_s": 2.1, "median_lifetime_ps": 6.6, "percent_of_heat_capacity_that_carries_half_the_heat": 0.74}, "frequency_below_which_heat_is_carried_cm-1": {"50%": 37, "90%": 81}, "percent_of_heat_by_frequency_cm-1": {"0 to 20": 20, "20 to 40": 36, "40 to 60": 23, "60 to 80": 10, "80 to 100": 4, "100 to 120": 3, "over 120": 4}, "percent_of_heat_by_branch": {"1": 28, "2": 24, "3": 28, "4": 4, "5": 3, "6": 1, "7 to 42": 12}, "modes_that_carry_the_most_heat": [{"branch": 3, "at": "q = (1/5, 0, 0)", "equivalent_wavevectors": 2, "frequency_cm-1": 18, "speed_km_per_s": 4.0, "lifetime_ps": 42, "percent_of_heat": 3.7}, {"branch": 3, "at": "q = (1/5, 1/3, 1/11)", "equivalent_wavevectors": 8, "frequency_cm-1": 37, "speed_km_per_s": 3.8, "lifetime_ps": 7.9, "percent_of_heat": 2.5}, {"branch": 3, "at": "q = (0, 1/3, 1/11)", "equivalent_wavevectors": 4, "frequency_cm-1": 32, "speed_km_per_s": 3.8, "lifetime_ps": 13, "percent_of_heat": 2.5}, {"branch": 2, "at": "q = (0, 0, 1/11)", "equivalent_wavevectors": 2, "frequency_cm-1": 12, "speed_km_per_s": 2.3, "lifetime_ps": 62, "percent_of_heat": 2.2}, {"branch": 1, "at": "q = (0, 1/3, 0)", "equivalent_wavevectors": 2, "frequency_cm-1": 14, "speed_km_per_s": 2.2, "lifetime_ps": 48, "percent_of_heat": 2.1}, {"branch": 3, "at": "q = (1/5, 0, 1/11)", "equivalent_wavevectors": 4, "frequency_cm-1": 26, "speed_km_per_s": 3.8, "lifetime_ps": 12, "percent_of_heat": 1.9}, {"branch": 2, "at": "q = (1/5, 0, 1/11)", "equivalent_wavevectors": 4, "frequency_cm-1": 16, "speed_km_per_s": 2.4, "lifetime_ps": 29, "percent_of_heat": 1.8}, {"branch": 1, "at": "q = (1/5, 1/3, 0)", "equivalent_wavevectors": 4, "frequency_cm-1": 17, "speed_km_per_s": 2.2, "lifetime_ps": 28, "percent_of_heat": 1.8}], "heat_capacity_weighted_anharmonic_linewidth_percent_of_frequency": 4.0, "cubic_forces_at_classical_thermal_displacements_percent_of_harmonic": 30, "four_phonon_percent_of_heat_carrying_phonons_scattering": 8, "tunnelling_percent_of_conductivity": 19}, "structure": {"cell": {"a": 14.845, "b": 17.854, "c": 5.975}, "sites": [["Sr", "8a", 0, 0, 0], ["Sr", "16b", 0.002, 0.1672, 0.4745], ["As", "16b", 0.0859, 0.3299, 0.4811], ["As", "16b", 0.0859, 0.4978, 0.001]], "relaxed_in": "r²SCAN+rVV10", "starting_structure": "a measured one from the Crystallography Open Database"}, "ground_state": {"method": "r²SCAN+rVV10", "program": "dft", "energy_above_hull_meV_per_atom": 0, "magnetic_order": "none"}, "notes_on_the_results": {"notes": ["The conductivity would be 7% higher without four-phonon scattering, and 2% higher in the relaxation-time approximation.", "Our own correction for the longest sound waves, which phono3py's mesh samples poorly, gives 10% of the conductivity.", "Tunnelling isn't calculated again for the mean values without four-phonon scattering, with one isotope of each element and in grains, but is held at 0.19 W/(m K).", "By the fitted force constants, the lowest optical mode at Γ is 60 cm⁻¹, moving the atoms mostly along c, with 58% of its kinetic energy on As (34% on As1 and 24% on As2) and 42% on Sr (31% on Sr2 and 11% on Sr1); and the lowest mode of the waves that double the cell, at the zone-boundary point q = (0, 1, 0), is 39 cm⁻¹, moving the atoms mostly along c, with 59% of its kinetic energy on As (32% on As2 and 27% on As1) and 41% on Sr (27% on Sr2 and 14% on Sr1). Under 40 cm⁻¹ the fit can be off by tens of cm⁻¹, and can hide a weak instability.", "A separate calculation of its harmonic spectrum, by frozen waves, found no imaginary mode at its own wavevectors.", "The remaining notes are on the crystal's structure and ground state.", "At its size, the gap in r²SCAN+rVV10 is typically 20 to 40% too narrow, by our tests, and can be under half the real one."]}, "run_times": {"this_property": ["Drawing of randomly displaced supercells: 1 s on 4 vCPUs (Intel Xeon).", "r²SCAN+rVV10 single point, 104 runs: from 8 s (42 atoms, 4 k-points) to 75 s (70 atoms, 9 k-points) on 16 vCPUs, summing to 37 min.", "r²SCAN DFPT permittivity and Born charges with their ground state (14 atoms, 81 k-points, further k-points of its own for the field's response): 1.8 min on 16 vCPUs (AMD EPYC).", "phono3py and FourPhonon, phonon Boltzmann transport with three-phonon scattering and randomly sampled four-phonon processes, after a fit of force constants to given forces (14 atoms, 660 three-phonon q-points): 5.8 min on 16 vCPUs (AMD EPYC).", "Together these used 12 vCPU-hours."]}}